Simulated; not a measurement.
{"material": "amorphous SiO₂/largely crystalline HfO₂ with an oxide layer of 50% B and 50% Ce", "family": "dipole layers between amorphous silica and largely crystalline hafnia", "design": {"dopant": "B", "codopant": "Ce", "share": 50}, "added_cations_1e14_per_cm2": {"B": 3.63, "Ce": 3.63}, "method": "Learned potentials made this structure. NEP89 quenched the two films, and PET-MAD relaxed them, and then, with every mass set to 25 u, melted the middle of the stack at 5000 K, held it at 3200 K for 4.5 ps, cooled it to 1400 K in 9 ps and then to 100 K, and relaxed it. r²SCAN at 500 eV (PAW, Γ point, dipole correction) then relaxed it for up to 12 steps, towards 0.12 eV/Å. Atoms tagged 0 stayed where the potentials put them, and those tagged 2 moved as one body. The undoped stacks' and crystalline oxides' values were calculated beforehand in the DFT code, with the same PAW files. A threshold shift is the vacuum step of a blank, which is the same stack with a layer of HfO₂, less this stack's.", "check_against_measurements": "This method missed its check: for six elements, differences between mean shifts were 0.32 V off, where 0.25 was allowed and predicting no change gives 0.44. That supports a large change's direction, and not its size. The other quantities are unchecked. No measured shift was compared for B. No measured shift was compared for Ce.", "limits": "There is no silicon channel, gate metal or fixed charge, and the layer was put at the interface by hand. The potentials have no explicit long-range electrostatics. PET-MAD's energies favour large dipoles more than r²SCAN's do, so it probably exaggerates differences between layers. The slab's free faces can set its gap. The melt's height is fixed by an assumed volume for each oxide, which the added thickness mostly repeats.", "note": "This is one small glass. Its step scatters from glass to glass by 0.6 to 1.2 V, depending on the layer, so only the mean of many is a prediction. A state's shares are as the DFT code divides it among the atoms, and another division would give other shares.", "zero_of_the_shifts": "The blank only adds HfO₂ to HfO₂, which should shift nothing, yet its vacuum step lies 0.26 ± 0.05 V from that of the stack with no layer, for an unknown cause. So the zero of these shifts is unsure by about that much, and those from the blank were mostly more negative than the measured ones.", "threshold_shift_of_all_cells_V": {"mean": -0.518, "standard_error": 0.064, "cells": 124, "mean_from_the_stack_with_no_layer": -0.257}, "r2SCAN": {"vacuum_step_hafnia_less_silica_eV": -1.318, "slab_gap_eV": 1.425, "highest_filled_state_shares": {"Si": 0.0, "O": 0.94, "Hf": 0.04, "Ce": 0.02, "B": 0.0}, "lowest_empty_state_shares": {"Si": 0.0, "O": 0.04, "Hf": 0.0, "Ce": 0.96, "B": 0.0}, "threshold_shift_V": -0.075, "largest_force_left_eV_per_angstrom": 0.096, "dopants": {"B": {"effective_coordination_number": 2.87, "oxygen_bond_angstrom": 1.366, "share_of_its_oxygens_on_Si": 0.09, "share_of_its_oxygens_on_Hf": 0.45}, "Ce": {"effective_coordination_number": 5.08, "oxygen_bond_angstrom": 2.223, "share_of_its_oxygens_on_Si": 0.32, "share_of_its_oxygens_on_Hf": 0.45}}, "Si_O_Si_bridges": 45, "oxygens_on_one_Si": 6, "O_O_bonds": 0}, "structure_from_the_learned_potentials": {"cell_angstrom": [10.5, 10.5, 29.0], "elements": "Si O O O O O O O O O Si Si O Si O O O O O Si O O Si Si Si O O Si O O O O O Si Si Si Si O O O Si O Si O O Si O Si O O O O O O O Si Si O O Si O Si Si O O Si O O O O O Si Hf Hf O Hf Hf O O O Hf O Hf O O O O O O O O O O O Hf Hf O O O O O O O O O O O Hf O O O Hf O Hf Hf O Hf O O Hf O Hf Hf O O Hf O O Hf O O Hf Hf O Hf O O O Hf O Hf O O Hf O O Ce Ce O Ce O O O O B B O O O O B O Ce B O O", "tags": "0100100000001111101000011001101000111101010101101010101100100110000111101112121222122222222111221122211212211212121112121222111221112121111212211111111111111111111111", "positions_angstrom": [[1.001, 0.464, 6.231], [0.79, 9.38, 10.024], [0.733, 9.462, 5.604], [10.414, 1.648, 5.89], [2.82, 9.267, 11.725], [9.079, 9.995, 8.568], [3.467, 5.588, 7.443], [7.79, 6.24, 5.243], [2.524, 7.428, 5.618], [0.857, 7.606, 7.556], [3.625, 1.691, 6.695], [9.263, 5.832, 5.826], [5.53, 3.067, 12.086], [4.114, 8.622, 11.055], [5.202, 4.488, 9.973], [0.537, 7.451, 15.15], [7.653, 8.689, 13.189], [1.061, 4.887, 7.793], [0.656, 0.016, 12.41], [0.24, 6.236, 8.186], [2.949, 3.075, 7.181], [9.174, 3.035, 7.923], [0.988, 7.881, 5.954], [5.091, 6.002, 10.652], [1.99, 3.806, 11.172], [4.939, 6.402, 5.295], [7.831, 2.153, 5.865], [0.227, 1.469, 11.738], [0.002, 6.452, 9.734], [4.55, 7.909, 7.375], [4.762, 1.74, 10.05], [6.599, 3.22, 7.923], [0.977, 0.293, 7.837], [2.572, 4.368, 8.056], [5.682, 2.985, 10.477], [0.024, 10.492, 9.136], [9.746, 5.366, 10.693], [7.488, 9.342, 10.545], [10.41, 6.859, 5.233], [5.365, 8.816, 12.057], [3.802, 6.824, 6.41], [7.236, 2.624, 10.18], [9.294, 2.764, 6.299], [8.629, 4.6, 9.763], [5.089, 1.95, 6.027], [6.819, 9.55, 12.034], [2.599, 4.037, 9.656], [7.906, 3.385, 8.9], [1.651, 2.267, 11.55], [3.947, 0.714, 7.928], [5.165, 3.886, 14.306], [9.305, 6.053, 7.45], [10.217, 1.216, 10.187], [6.349, 5.993, 7.405], [0.525, 4.497, 11.255], [4.686, 4.3, 12.845], [7.565, 9.588, 8.899], [6.233, 4.165, 5.468], [0.654, 7.888, 12.228], [6.339, 5.727, 5.798], [6.504, 0.295, 8.673], [4.946, 0.426, 9.121], [1.222, 9.218, 11.583], [2.498, 0.951, 5.783], [7.126, 8.416, 7.88], [6.422, 2.822, 6.336], [9.533, 4.225, 5.573], [9.056, 6.093, 11.919], [5.998, 6.951, 9.687], [3.143, 4.28, 12.251], [4.496, 9.512, 9.748], [5.906, 7.376, 8.11], [1.832, 2.785, 19.671], [9.003, 2.946, 19.588], [6.681, 6.619, 16.091], [8.814, 7.006, 23.338], [5.364, 8.135, 19.657], [1.81, 8.26, 21.754], [3.849, 9.526, 19.982], [1.813, 0.285, 21.948], [3.563, 9.672, 22.237], [5.312, 8.26, 21.756], [8.765, 8.212, 19.701], [0.066, 5.856, 23.761], [3.563, 3.049, 23.709], [8.813, 5.533, 21.952], [0.063, 8.296, 23.71], [5.311, 3.01, 21.752], [7.059, 3.048, 23.708], [7.062, 8.298, 23.713], [3.564, 0.609, 23.762], [0.019, 9.43, 20.101], [2.168, 3.726, 17.794], [7.008, 9.345, 20.223], [3.563, 4.421, 22.237], [0.063, 9.671, 22.24], [1.773, 9.247, 18.286], [7.162, 6.906, 19.51], [0.064, 3.048, 23.707], [7.062, 0.609, 23.767], [1.813, 3.011, 21.752], [5.798, 9.244, 17.952], [0.13, 4.058, 20.121], [3.564, 5.858, 23.765], [0.748, 10.077, 16.181], [8.812, 8.26, 21.756], [5.315, 0.285, 21.948], [5.189, 8.152, 16.246], [1.98, 6.747, 17.793], [5.312, 5.535, 21.949], [10.278, 6.925, 19.49], [7.062, 9.671, 22.242], [3.608, 1.723, 19.822], [1.814, 7.005, 23.336], [5.472, 2.559, 19.544], [6.801, 1.424, 15.783], [7.227, 0.388, 17.502], [8.812, 0.284, 21.953], [8.858, 9.901, 14.758], [5.314, 1.756, 23.336], [7.323, 4.407, 16.018], [8.813, 1.756, 23.337], [5.312, 7.006, 23.338], [7.061, 5.859, 23.762], [5.28, 1.249, 17.974], [3.645, 0.126, 18.294], [3.652, 9.584, 16.549], [0.064, 0.608, 23.763], [1.814, 1.758, 23.336], [7.393, 1.625, 19.167], [1.978, 1.414, 17.867], [1.538, 7.793, 19.658], [7.061, 4.422, 22.237], [8.752, 9.394, 18.081], [0.064, 4.422, 22.237], [3.25, 4.295, 20.116], [7.132, 4.049, 20.035], [1.392, 2.491, 15.8], [0.037, 10.494, 18.152], [1.816, 5.536, 21.946], [1.978, 8.206, 16.314], [3.559, 8.299, 23.708], [8.812, 3.01, 21.754], [3.411, 5.479, 18.484], [5.372, 5.67, 12.226], [6.605, 9.283, 15.313], [10.3, 1.108, 14.999], [6.844, 5.351, 18.128], [6.775, 0.552, 12.654], [9.683, 7.271, 13.597], [5.099, 4.098, 18.272], [0.023, 1.594, 19.486], [9.216, 1.107, 17.092], [3.43, 6.913, 19.933], [7.391, 5.698, 15.379], [7.664, 9.35, 14.466], [8.217, 5.859, 14.383], [8.8, 3.821, 17.697], [9.021, 3.013, 15.31], [9.714, 2.012, 12.858], [1.872, 2.589, 17.02], [3.576, 7.319, 15.504], [6.911, 2.327, 14.015], [8.513, 3.667, 16.346], [3.797, 7.037, 10.721], [4.974, 6.787, 17.978]]}, "structure_after_r2SCAN": {"cell_angstrom": [10.5, 10.5, 29.0], "elements": "Si O O O O O O O O O Si Si O Si O O O O O Si O O Si Si Si O O Si O O O O O Si Si Si Si O O O Si O Si O O Si O Si O O O O O O O Si Si O O Si O Si Si O O Si O O O O O Si Hf Hf O Hf Hf O O O Hf O Hf O O O O O O O O O O O Hf Hf O O O O O O O O O O O Hf O O O Hf O Hf Hf O Hf O O Hf O Hf Hf O O Hf O O Hf O O Hf Hf O Hf O O O Hf O Hf O O Hf O O Ce Ce O Ce O O O O B B O O O O B O Ce B O O", "tags": "0100100000001111101000011001101000111101010101101010101100100110000111101112121222122222222111221122211212211212121112121222111221112121111212211111111111111111111111", "positions_angstrom": [[1.001, 0.464, 6.231], [0.742, 9.329, 10.016], [0.733, 9.462, 5.604], [10.414, 1.648, 5.89], [2.75, 9.163, 11.702], [9.079, 9.995, 8.568], [3.467, 5.588, 7.443], [7.79, 6.24, 5.243], [2.524, 7.428, 5.618], [0.857, 7.606, 7.556], [3.625, 1.691, 6.695], [9.263, 5.832, 5.826], [5.475, 3.075, 12.074], [4.032, 8.564, 10.979], [5.197, 4.469, 9.951], [0.334, 7.098, 15.133], [7.464, 8.538, 13.149], [1.061, 4.887, 7.793], [0.648, -0.013, 12.387], [0.24, 6.236, 8.186], [2.949, 3.075, 7.181], [9.174, 3.035, 7.923], [0.988, 7.881, 5.954], [5.06, 5.983, 10.609], [1.959, 3.78, 11.141], [4.939, 6.402, 5.295], [7.831, 2.153, 5.865], [0.239, 1.443, 11.7], [0.01, 6.44, 9.739], [4.55, 7.909, 7.375], [4.77, 1.716, 10.064], [6.599, 3.22, 7.923], [0.977, 0.293, 7.837], [2.572, 4.368, 8.056], [5.677, 2.974, 10.468], [0.027, 10.468, 9.123], [9.728, 5.336, 10.647], [7.455, 9.303, 10.535], [10.41, 6.859, 5.233], [5.272, 8.728, 11.991], [3.802, 6.824, 6.41], [7.237, 2.627, 10.19], [9.294, 2.764, 6.299], [8.602, 4.618, 9.709], [5.089, 1.95, 6.027], [6.719, 9.463, 11.991], [2.601, 4.022, 9.649], [7.906, 3.385, 8.9], [1.662, 2.232, 11.515], [3.947, 0.714, 7.928], [5.057, 3.888, 14.285], [9.305, 6.053, 7.45], [10.231, 1.2, 10.158], [6.349, 5.993, 7.405], [0.477, 4.434, 11.212], [4.611, 4.309, 12.816], [7.565, 9.588, 8.899], [6.233, 4.165, 5.468], [0.53, 7.876, 12.282], [6.339, 5.727, 5.798], [6.504, 0.295, 8.673], [4.941, 0.414, 9.117], [1.148, 9.146, 11.578], [2.498, 0.951, 5.783], [7.126, 8.416, 7.88], [6.422, 2.822, 6.336], [9.533, 4.225, 5.573], [8.963, 6.022, 11.846], [5.994, 6.945, 9.687], [3.076, 4.283, 12.236], [4.446, 9.505, 9.722], [5.906, 7.376, 8.11], [1.606, 2.417, 19.525], [8.787, 2.515, 19.449], [6.557, 6.339, 15.985], [8.594, 6.591, 23.186], [5.154, 7.751, 19.511], [1.591, 7.845, 21.602], [3.619, 9.121, 19.834], [1.594, -0.13, 21.797], [3.343, 9.257, 22.086], [5.093, 7.845, 21.604], [8.564, 7.84, 19.551], [-0.154, 5.441, 23.61], [3.343, 2.634, 23.557], [8.594, 5.118, 21.8], [-0.157, 7.881, 23.559], [5.092, 2.595, 21.6], [6.839, 2.633, 23.556], [6.843, 7.884, 23.561], [3.345, 0.194, 23.61], [-0.202, 9.047, 19.942], [1.97, 3.395, 17.65], [6.798, 8.95, 20.072], [3.344, 4.006, 22.086], [-0.157, 9.256, 22.088], [1.567, 8.904, 18.146], [6.963, 6.522, 19.363], [-0.156, 2.633, 23.555], [6.842, 0.194, 23.615], [1.594, 2.596, 21.601], [5.6, 8.854, 17.832], [-0.094, 3.657, 19.967], [3.344, 5.443, 23.613], [0.562, 9.749, 16.034], [8.592, 7.845, 21.604], [5.095, -0.13, 21.796], [5.017, 7.806, 16.13], [1.81, 6.404, 17.651], [5.092, 5.12, 21.797], [10.083, 6.558, 19.326], [6.843, 9.256, 22.09], [3.375, 1.324, 19.68], [1.595, 6.59, 23.184], [5.246, 2.175, 19.403], [6.586, 1.234, 15.693], [7.006, 0.021, 17.336], [8.592, -0.131, 21.801], [8.692, 9.726, 14.675], [5.094, 1.341, 23.184], [7.197, 4.128, 15.899], [8.593, 1.342, 23.186], [5.093, 6.591, 23.186], [6.842, 5.444, 23.61], [5.061, 0.851, 17.844], [3.398, -0.235, 18.177], [3.481, 9.241, 16.424], [-0.156, 0.194, 23.611], [1.594, 1.343, 23.184], [7.16, 1.231, 19.042], [1.754, 1.087, 17.704], [1.338, 7.423, 19.503], [6.842, 4.007, 22.085], [8.532, 9.022, 17.915], [-0.156, 4.007, 22.085], [3.057, 3.895, 19.968], [6.903, 3.655, 19.88], [1.304, 2.194, 15.621], [-0.199, 10.128, 17.99], [1.596, 5.121, 21.794], [1.816, 7.867, 16.189], [3.339, 7.884, 23.556], [8.592, 2.595, 21.602], [3.212, 5.101, 18.34], [5.298, 5.674, 12.198], [6.478, 9.08, 15.322], [10.207, 0.853, 14.844], [6.635, 4.969, 18.006], [6.67, 0.456, 12.625], [9.5, 7.13, 13.56], [4.892, 3.709, 18.118], [-0.176, 1.194, 19.367], [8.992, 0.8, 17.011], [3.23, 6.508, 19.795], [7.254, 5.426, 15.257], [7.494, 9.179, 14.422], [8.052, 5.58, 14.244], [8.608, 3.487, 17.599], [8.865, 2.705, 15.223], [9.702, 1.951, 12.805], [1.706, 2.264, 16.873], [3.416, 6.992, 15.347], [6.744, 2.244, 13.995], [8.361, 3.361, 16.256], [3.741, 6.984, 10.601], [4.783, 6.393, 17.825]]}, "run_times": ["melt and quench of 2 cells with the learned potential PET-MAD, 64 runs (166 atoms): 3,548 to 6,232 s each on 4 vCPUs (AMD EPYC, Intel Xeon).", "r²SCAN relaxation, 127 runs (166 atoms): 503 to 9,206 s each on 16 vCPUs (AMD EPYC, Intel Xeon).", "HSE06 single point, 4 runs (166 atoms): 653 to 1,732 s each on 16 vCPUs (AMD EPYC, Intel Xeon)."]}